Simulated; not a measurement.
{"formula": "Ba2AgZrS5", "space_group": "Cmc2_1", "property": "orbital make-up of the electronic states", "method": {"name": "r²SCAN+rVV10, with Löwdin's projections of the states", "program": "our DFT code", "known_error": "In our tests on 61 crystals, our DFT code and VASP agreed within 0.05 eV on a centre and 1 point on a share nine times in ten, but another choice of orbitals often changes a share by 10 to 60% of itself, and typically moves a centre by 0.1 eV, or by 0.3 for an early metal's d and 0.7 for a metal's p."}, "notes": ["Our DFT code projects the states on free atoms' orbitals, made orthogonal by Löwdin's method, and our own script averages over energy, so counts and shares are approximate.", "A shell's centre is the mean energy of the middle 80% of its filled states, over all its element's atoms, and its marks are the means around their 10% and 90% points. Its count includes its share of the bonds, so a formally empty shell has one too.", "Energies are from the Fermi level, and states are counted down to −12 eV, or −17 for Ba 5p, Zr 4d and S 3p. A shell may have gaps between its marks, so its centre is a mean and needn't be a level. Weight in a distant band can pull a mark far out, and the centre too.", "Densities of states are of both spins, and are converged to about 5%, except beside narrow peaks and in dips. Those at the Fermi level are averaged over about 0.1 eV, so beside a steep edge they take in its tail.", "The rest of the states lies in shells that aren't named, such as most elements' outer s, or in no orbital, as between the atoms. Most metals' empty p shells aren't projected on, so their neighbours' counts and shares take in part of that weight.", "The empty d shell of Ba is projected on for the shares, and not for the counts.", "The d shell of Ba is wide enough to take in part of the neighbours' states, so its weight at the Fermi level can be too high.", "These states are calculated without spin–orbit coupling, which would split Ba 5p."], "values": {"filled_shells": {"Ag 4d": {"electrons_per_atom": 9.6, "centre_eV": -3.85, "lower_mark_eV": -4.9, "upper_mark_eV": -1.6}, "Ba 5p": {"electrons_per_atom": 6.0, "centre_eV": -12.09, "lower_mark_eV": -13.1, "upper_mark_eV": -10.9}, "Zr 4d": {"electrons_per_atom": 2.5, "centre_eV": null, "lower_mark_eV": null, "upper_mark_eV": -1.6}, "S 3p": {"electrons_per_atom": 5.0, "centre_eV": -2.14, "lower_mark_eV": -4.1, "upper_mark_eV": -0.7}}, "states_at_the_fermi_level_per_eV_per_atom": 0.31, "mean_states_per_eV_per_atom_in_ranges_from_the_fermi_level": {"−1.5 to 0 eV": 0.82, "−0.3 to 0 eV": 0.33, "0 to 0.3 eV": 0.26, "0 to 1.5 eV": 0.097}, "shares_at_the_fermi_level_percent": {"S 3p": 74, "Ag 4d": 16, "Ba 5d": 4, "Zr 4d": 2, "the rest": 4}, "states_at_the_fermi_level_per_eV_per_atom_of_its_element": {"Ag 4d": 0.46, "Ba 5d": 0.05, "Zr 4d": 0.064, "S 3p": 0.41}}, "structure": {"cell": {"a": 3.936, "b": 18.018, "c": 12.677}, "sites": [["Ag", "4a", 0, 0.0383, 0], ["Ba", "4a", 0, 0.3702, 0.1387], ["Ba", "4a", 0, 0.3844, 0.7583], ["Zr", "4a", 0, 0.2917, 0.4394], ["S", "4a", 0, 0.0033, 0.6785], ["S", "4a", 0, 0.1544, 0.4453], ["S", "4a", 0, 0.1963, 0.0762], ["S", "4a", 0, 0.2104, 0.8042], ["S", "4a", 0, 0.4386, 0.396]], "relaxed_in": "r²SCAN+rVV10", "starting_structure": "a calculated one from the Alexandria database"}, "ground_state": {"method": "r²SCAN+rVV10", "program": "our DFT code", "energy_above_hull_meV_per_atom": 87, "magnetic_order": "none"}, "notes_on_the_results": {"notes": ["Part of Zr 4d lies far down, among the s bands, which pull its lower mark down to −10.0 eV, and can pull its centre too, which comes out at −3.40 eV, so neither is given as a value.", "Within 1.5 eV of the Fermi level the density of states, per eV and atom and averaged over about 0.1 eV, is highest (1.40) at −1.15 eV. It stays above half of that from −2.23 to −0.83 eV, which reaches beyond those 1.5 eV. Unaveraged, it is under 0.002, as in a gap or a very light band, from about +0.63 to +1.03 eV."]}, "run_times": {"this_property": ["Our DFT code, r²SCAN+rVV10 single point with density of states, 2 runs (18 atoms, 243 k-points, 1,734-point k-mesh for the density of states): 3.3 to 3.8 min each on 16 vCPUs (AMD EPYC).", "Of these, the runs added for the analysis of the shells (methods run: r²SCAN+rVV10) used 61 vCPU-minutes.", "Of these, the runs added for the analysis of the Fermi level (methods run: r²SCAN+rVV10) used 53 vCPU-minutes.", "A calculation may also rest on runs that weren't added for it."]}}